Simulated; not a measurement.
{"formula": "MgSnSe2", "space_group": "R-3m", "property": "electric field gradients and quadrupole couplings", "method": {"name": "r²SCAN", "program": "dft", "known_error": "In our tests on 74 crystals, 83 quadrupole couplings of various elements lay typically 10% from the measured ones, and within 25% four times in five, though small ones can be far off."}, "notes": ["The gradients are for atoms at rest. Vzz is the tensor's principal value of largest size. A coupling is the size of eQVzz/h, for the isotope's tabulated quadrupole moment Q (Stone, IAEA, INDC(NDS)-0833, 2021).", "Spin–orbit coupling is left out, which can move the gradients at and beside Sn. In our tests it moved some heavy elements' by next to nothing, and Bi's in Bi₂Se₃ by over half."], "structure": {"cell": {"a": 4.072, "c": 20.226}, "sites": [["Mg", "3a", 0, 0, 0], ["Sn", "3b", 0, 0, 0.5], ["Se", "6c", 0, 0, 0.2594]], "relaxed_in": "r²SCAN", "starting_structure": "a calculated one from the Alexandria database"}, "values": {"sites": {"Mg": {"Vzz_1e21_V_per_m2": 0.21, "asymmetry": 0.0, "Vzz_axis": "along c", "isotope": "25Mg", "quadrupole_coupling_size_MHz": 1.01, "highest_NQR_line_MHz": 0.303}, "Sn": {"Vzz_1e21_V_per_m2": 0.137, "asymmetry": 0.0}, "Se": {"Vzz_1e21_V_per_m2": 3.08, "asymmetry": 0.0}}}, "ground_state": {"method": "r²SCAN", "program": "dft", "energy_above_hull_meV_per_atom": 89, "magnetic_order": "none"}, "notes_on_the_results": {"notes": ["The remaining notes are on the crystal's structure and ground state.", "At its size, the gap in r²SCAN is typically 20 to 40% too narrow, by our tests, and can be under half the real one."]}, "run_times": {"this_property": ["r²SCAN single point with electric field gradients (4 atoms, 500 k-points): 5 s on 4 vCPUs (AMD EPYC)."]}}